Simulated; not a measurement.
{"formula": "Cs2Sc7CCl18", "space_group": "R-3", "property": "electric field gradients and quadrupole couplings", "method": {"name": "r²SCAN+rVV10", "program": "dft", "known_error": "In our tests on 74 crystals, none a known magnet or with a U, 83 quadrupole couplings lay typically 10% from the measured ones, but small ones can be far off, and in four salts with nearly degenerate d orbitals Fe's Mössbauer splittings were mostly 1.6 to 3 times too large."}, "notes": ["The gradients are for atoms at rest. Vzz is the tensor's principal value of largest size. A coupling is the size of eQVzz/h, for the isotope's tabulated quadrupole moment Q (Stone, IAEA, INDC(NDS)-0833, 2021). A site's number counts its element's sites in the structure's order.", "The gradients are those of the magnetic state, whose order, uneven filling of the orbitals or slight distortion can give a site a gradient or an asymmetry that the structure's symmetry forbids. Where it makes a site's atoms differ, the largest is given. An NQR line leaves out the hyperfine field of that order, which would split it.", "The remaining notes are on the crystal's structure and ground state.", "Without a U, r²SCAN+rVV10 can turn an insulating oxide or halide with moments into a metal.", "r²SCAN+rVV10 can give a metal moments that are too large, or that the real one lacks, and can choose the wrong order."], "caution": "Some of these results are doubtful; see the notes after them.", "structure": {"cell": {"a": 9.481, "c": 26.078}, "sites": [["Cs", "6c", 0, 0, 0.277], ["Sc", "3a", 0, 0, 0], ["Sc", "18f", 0.0547, 0.2277, 0.5517], ["C", "3b", 0, 0, 0.5], ["Cl", "18f", 0.0324, 0.2304, 0.9447], ["Cl", "18f", 0.0439, 0.2463, 0.1679], ["Cl", "18f", 0.0553, 0.2358, 0.3897]], "relaxed_in": "r²SCAN+rVV10", "starting_structure": "a guess, made by putting other elements into another crystal's structure, and relaxing or resizing it with learned potentials"}, "values": {"sites": {"Cs": {"Vzz_1e21_V_per_m2": -0.75, "asymmetry": 0.0, "isotope": "133Cs", "quadrupole_coupling_size_MHz": 0.062, "highest_NQR_line_MHz": 0.013}, "Sc1": {"Vzz_1e21_V_per_m2": -0.23, "asymmetry": 0.0, "isotope": "45Sc", "quadrupole_coupling_size_MHz": 1.23, "highest_NQR_line_MHz": 0.264}, "Sc2": {"Vzz_1e21_V_per_m2": -1.07, "asymmetry": 0.44, "isotope": "45Sc", "quadrupole_coupling_size_MHz": 5.67, "highest_NQR_line_MHz": 1.19}, "C": {"Vzz_1e21_V_per_m2": -0.02}, "Cl1": {"Vzz_1e21_V_per_m2": 8.16, "asymmetry": 0.45, "Vzz_axis": "at 19° to its shortest bond (to Sc)", "isotope": "35Cl", "quadrupole_coupling_size_MHz": 16.1, "highest_NQR_line_MHz": 8.33}, "Cl2": {"Vzz_1e21_V_per_m2": -5.42, "asymmetry": 0.29, "Vzz_axis": "at 84° to its shortest bond (to Sc)", "isotope": "35Cl", "quadrupole_coupling_size_MHz": 10.7, "highest_NQR_line_MHz": 5.43}, "Cl3": {"Vzz_1e21_V_per_m2": -4.58, "asymmetry": 0.35, "Vzz_axis": "at 86° to its shortest bond (to Sc)", "isotope": "35Cl", "quadrupole_coupling_size_MHz": 9.05, "highest_NQR_line_MHz": 4.62}}}, "ground_state": {"method": "r²SCAN+rVV10", "program": "dft", "energy_above_hull_meV_per_atom": 0, "magnetic_order": "ferromagnetic", "kind_of_order_is_decided_in_this_method": false}, "notes_on_the_results": {"notes": ["By Löwdin's projections, Cl1's p orbital along the axis of Vzz holds 1.75 electrons, and the two across it 1.88 each on average; Cl2's p orbital along the axis of Vzz holds 1.87 electrons, and the two across it 1.78 each on average; Cl3's p orbital along the axis of Vzz holds 1.85 electrons, and the two across it 1.79 each on average. These counts move charge from anions to cations, so they compare only between sites with like neighbours, and to about 0.03 electron. In our tests an imbalance of under 0.2 electron followed the gradient poorly.", "At Cs, Sc1, Sc2 and C, a coarser mesh of k-points may change the gradient by up to a quarter, or by 0.04 × 10²¹ V/m² where it is small.", "At C the asymmetry comes out as 0.00. Only Vzz is given as a value, and it shows only that the gradient is near zero, since in a metal so small a one may be mostly the k-mesh's noise.", "The remaining notes are on the crystal's structure and ground state.", "The magnetic order is undecided, since a rougher run with opposed spins, which are slight within the atomic spheres, ended near or below parallel spins and wasn't followed up.", "The ground state's Fermi level lies less than 0.1 eV above a gap of about 2.6 eV, with 1 electron between them for every 28 atoms. A functional without exact exchange, or a high symmetry, can spread out a carrier that the real crystal traps."]}, "run_times": {"this_property": ["r²SCAN+rVV10 single point with electric field gradients, 2 runs (28 atoms, spin-polarised): 74 s (98 k-points) and 2.8 min (196 k-points) on 16 vCPUs (Intel Xeon).", "r²SCAN+rVV10 single point (28 atoms, 162 k-points, spin-polarised): 3.3 min on 16 vCPUs (Intel Xeon).", "Together these used 1.9 vCPU-hours."]}}